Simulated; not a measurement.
{"material": "amorphous SiO₂/largely crystalline HfO₂ with an oxide layer of 75% Po and 25% In", "family": "dipole layers between amorphous silica and largely crystalline hafnia", "design": {"dopant": "Po", "codopant": "In", "share": 25}, "added_cations_1e14_per_cm2": {"In": 1.81, "Po": 5.44}, "method": "Learned potentials made this structure. NEP89 quenched the two films, and PET-MAD relaxed them, and then, with every mass set to 25 u, melted the middle of the stack at 5000 K, held it at 3200 K for 4.5 ps, cooled it to 1400 K in 9 ps and then to 100 K, and relaxed it. r²SCAN at 500 eV (PAW, Γ point, dipole correction) then relaxed it for up to 12 steps, towards 0.12 eV/Å. Atoms tagged 0 stayed where the potentials put them, and those tagged 2 moved as one body. The undoped stacks' and crystalline oxides' values were calculated beforehand in the DFT code, with the same PAW files. A threshold shift is the vacuum step of a blank, which is the same stack with a layer of HfO₂, less this stack's.", "check_against_measurements": "This method missed its check: for six elements, differences between mean shifts were 0.32 V off, where 0.25 was allowed and predicting no change gives 0.44. That supports a large change's direction, and not its size. The other quantities are unchecked. No measured shift was compared for In. No measured shift was compared for Po.", "limits": "There is no silicon channel, gate metal or fixed charge, and the layer was put at the interface by hand. The potentials have no explicit long-range electrostatics. PET-MAD's energies favour large dipoles more than r²SCAN's do, so it probably exaggerates differences between layers. The slab's free faces can set its gap. The melt's height is fixed by an assumed volume for each oxide, which the added thickness mostly repeats.", "note": "This is one small glass. Its step scatters from glass to glass by 0.6 to 1.2 V, depending on the layer, so only the mean of many is a prediction. A state's shares are as the DFT code divides it among the atoms, and another division would give other shares.", "zero_of_the_shifts": "The blank only adds HfO₂ to HfO₂, which should shift nothing, yet its vacuum step lies 0.26 ± 0.05 V from that of the stack with no layer, for an unknown cause. So the zero of these shifts is unsure by about that much, and those from the blank were mostly more negative than the measured ones.", "threshold_shift_of_all_cells_V": {"mean": -0.716, "standard_error": 0.068, "cells": 125, "mean_from_the_stack_with_no_layer": -0.455}, "r2SCAN": {"vacuum_step_hafnia_less_silica_eV": -0.433, "slab_gap_eV": 2.406, "highest_filled_state_shares": {"Si": 0.0, "O": 0.96, "Hf": 0.04, "Po": 0.0, "In": 0.0}, "lowest_empty_state_shares": {"Si": 0.01, "O": 0.46, "Hf": 0.02, "Po": 0.49, "In": 0.01}, "threshold_shift_V": -0.959, "largest_force_left_eV_per_angstrom": 0.114, "dopants": {"In": {"effective_coordination_number": 4.76, "oxygen_bond_angstrom": 2.084, "share_of_its_oxygens_on_Si": 0.75, "share_of_its_oxygens_on_Hf": 0.38}, "Po": {"effective_coordination_number": 4.08, "oxygen_bond_angstrom": 2.123, "share_of_its_oxygens_on_Si": 0.27, "share_of_its_oxygens_on_Hf": 0.77}}, "Si_O_Si_bridges": 41, "oxygens_on_one_Si": 14, "O_O_bonds": 0}, "structure_from_the_learned_potentials": {"cell_angstrom": [10.5, 10.5, 29.0], "elements": "Si O O O O O O O O O Si Si O Si O O O O O Si O O Si Si Si O O Si O O O O O Si Si Si Si O O O Si O Si O O Si O Si O O O O O O O Si Si O O Si O Si Si O O Si O O O O O Si Hf Hf O Hf Hf O O O Hf O Hf O O O O O O O O O O O Hf Hf O O O O O O O O O O O Hf O O O Hf O Hf Hf O Hf O O Hf O Hf Hf O O Hf O O Hf O O Hf Hf O Hf O O O Hf O Hf O O Hf O O Po O O O Po O Po O Po Po O Po In O O O O O O O In", "tags": "01001000000011111010000110011010001111010101011010101011001001100001111011121212221222222221112211222112122112121211121212221112211121211112122111111111111111111111111", "positions_angstrom": [[1.001, 0.464, 6.163], [0.789, 9.415, 10.168], [0.733, 9.462, 5.536], [10.414, 1.648, 5.822], [2.897, 8.942, 11.812], [9.079, 9.995, 8.5], [3.467, 5.588, 7.375], [7.79, 6.24, 5.175], [2.524, 7.428, 5.55], [0.857, 7.606, 7.488], [3.625, 1.691, 6.627], [9.263, 5.832, 5.758], [0.223, 3.714, 10.356], [4.394, 9.59, 11.618], [10.051, 5.262, 12.224], [5.686, 4.817, 11.347], [7.455, 6.735, 11.466], [1.061, 4.887, 7.725], [1.501, 2.41, 14.038], [0.24, 6.236, 8.118], [2.949, 3.075, 7.113], [9.174, 3.035, 7.855], [0.988, 7.881, 5.886], [6.65, 5.758, 10.427], [0.637, 5.175, 10.958], [4.939, 6.402, 5.227], [7.831, 2.153, 5.797], [9.725, 2.49, 10.716], [0.278, 6.256, 9.766], [4.55, 7.909, 7.307], [5.001, 2.0, 9.981], [6.599, 3.22, 7.855], [0.977, 0.293, 7.769], [2.572, 4.368, 7.988], [9.322, 4.081, 13.102], [0.065, 10.442, 9.092], [1.286, 9.348, 11.729], [7.526, 9.158, 10.395], [10.41, 6.859, 5.165], [5.565, 8.543, 12.072], [3.802, 6.824, 6.342], [8.209, 2.471, 10.116], [9.294, 2.764, 6.231], [7.676, 4.868, 9.535], [5.089, 1.95, 5.959], [7.142, 8.316, 11.709], [2.801, 4.158, 9.53], [7.906, 3.385, 8.832], [2.093, 5.352, 11.687], [3.947, 0.714, 7.86], [0.481, 0.855, 18.023], [9.305, 6.053, 7.382], [10.426, 1.202, 10.097], [6.349, 5.993, 7.337], [0.564, 8.133, 12.552], [4.888, 1.57, 13.582], [7.565, 9.588, 8.831], [6.233, 4.165, 5.4], [1.11, 0.246, 12.553], [6.339, 5.727, 5.73], [6.504, 0.295, 8.605], [4.987, 0.675, 9.116], [1.04, 0.844, 14.075], [2.498, 0.951, 5.715], [7.126, 8.416, 7.812], [6.422, 2.822, 6.268], [9.533, 4.225, 5.505], [4.389, 5.743, 13.959], [5.76, 6.852, 9.58], [5.773, 8.774, 17.747], [4.53, 9.911, 10.052], [5.906, 7.376, 8.042], [1.706, 4.982, 19.407], [8.745, 10.114, 19.35], [10.493, 4.522, 20.194], [8.746, 6.92, 23.406], [5.191, 5.172, 19.472], [1.742, 8.174, 21.822], [1.724, 3.215, 18.411], [1.745, 0.2, 22.016], [3.495, 9.586, 22.305], [5.244, 8.174, 21.824], [8.251, 4.926, 15.914], [10.498, 5.77, 23.83], [3.494, 2.963, 23.777], [8.745, 5.448, 22.02], [10.495, 8.21, 23.778], [5.243, 2.924, 21.82], [6.991, 2.962, 23.776], [6.994, 8.213, 23.781], [3.496, 0.523, 23.83], [5.081, 6.073, 17.735], [2.905, 7.144, 15.574], [6.96, 9.852, 15.236], [3.495, 4.335, 22.305], [10.495, 9.585, 22.308], [2.356, 5.418, 17.371], [7.833, 5.225, 17.915], [10.495, 2.962, 23.775], [6.994, 0.523, 23.835], [1.745, 2.925, 21.82], [0.085, 9.545, 20.135], [6.964, 9.573, 20.155], [3.496, 5.772, 23.833], [1.397, 5.374, 14.454], [8.744, 8.174, 21.824], [5.247, 0.199, 22.016], [7.408, 8.594, 16.725], [6.447, 1.568, 17.021], [5.244, 5.449, 22.017], [3.379, 1.038, 17.997], [6.994, 9.585, 22.31], [4.309, 2.966, 12.896], [1.746, 6.92, 23.404], [7.386, 3.001, 18.452], [5.351, 3.422, 18.326], [5.216, 8.479, 19.611], [8.744, 0.198, 22.021], [8.274, 1.498, 19.305], [5.245, 1.67, 23.404], [7.045, 4.351, 20.119], [8.745, 1.671, 23.405], [5.244, 6.92, 23.406], [6.993, 5.774, 23.83], [8.15, 8.758, 12.929], [4.496, 2.145, 16.858], [3.539, 7.098, 19.628], [10.495, 0.523, 23.831], [1.746, 1.672, 23.404], [3.474, 9.6, 20.112], [0.812, 6.77, 18.92], [1.879, 8.35, 19.668], [6.993, 4.336, 22.305], [10.068, 0.627, 14.794], [10.496, 4.336, 22.305], [3.477, 4.424, 20.205], [8.478, 3.113, 16.772], [6.457, 6.829, 19.896], [0.403, 10.093, 16.473], [1.748, 5.45, 22.014], [1.163, 6.927, 16.789], [3.491, 8.214, 23.776], [8.744, 2.924, 21.822], [4.186, 5.542, 16.14], [8.573, 8.076, 18.412], [7.892, 7.05, 15.469], [1.905, 1.454, 19.322], [1.521, 8.805, 17.637], [1.879, 0.028, 15.201], [7.913, 4.765, 13.55], [8.458, 6.289, 19.574], [9.43, 2.663, 12.32], [9.412, 7.427, 13.871], [10.155, 5.638, 16.446], [7.748, 1.2, 15.399], [1.201, 3.705, 15.667], [6.484, 2.018, 13.729], [2.651, 6.643, 13.421], [5.892, 4.313, 13.503], [8.771, 10.167, 17.156], [3.466, 3.647, 15.912], [6.131, 4.66, 15.588], [9.764, 3.833, 14.642], [10.445, 8.264, 15.48], [4.532, 0.378, 12.564], [4.419, 1.27, 15.071], [4.069, 3.528, 10.898]]}, "structure_after_r2SCAN": {"cell_angstrom": [10.5, 10.5, 29.0], "elements": "Si O O O O O O O O O Si Si O Si O O O O O Si O O Si Si Si O O Si O O O O O Si Si Si Si O O O Si O Si O O Si O Si O O O O O O O Si Si O O Si O Si Si O O Si O O O O O Si Hf Hf O Hf Hf O O O Hf O Hf O O O O O O O O O O O Hf Hf O O O O O O O O O O O Hf O O O Hf O Hf Hf O Hf O O Hf O Hf Hf O O Hf O O Hf O O Hf Hf O Hf O O O Hf O Hf O O Hf O O Po O O O Po O Po O Po Po O Po In O O O O O O O In", "tags": "01001000000011111010000110011010001111010101011010101011001001100001111011121212221222222221112211222112122112121211121212221112211121211112122111111111111111111111111", "positions_angstrom": [[1.001, 0.464, 6.163], [0.751, 9.344, 10.114], [0.733, 9.462, 5.536], [10.414, 1.648, 5.822], [2.836, 8.855, 11.738], [9.079, 9.995, 8.5], [3.467, 5.588, 7.375], [7.79, 6.24, 5.175], [2.524, 7.428, 5.55], [0.857, 7.606, 7.488], [3.625, 1.691, 6.627], [9.263, 5.832, 5.758], [0.172, 3.686, 10.296], [4.325, 9.517, 11.541], [9.963, 5.188, 12.179], [5.635, 4.768, 11.278], [7.409, 6.712, 11.476], [1.061, 4.887, 7.725], [1.384, 2.348, 13.95], [0.24, 6.236, 8.118], [2.949, 3.075, 7.113], [9.174, 3.035, 7.855], [0.988, 7.881, 5.886], [6.622, 5.733, 10.417], [0.564, 5.138, 10.926], [4.939, 6.402, 5.227], [7.831, 2.153, 5.797], [9.705, 2.44, 10.665], [0.223, 6.248, 9.76], [4.55, 7.909, 7.307], [5.009, 1.94, 9.992], [6.599, 3.22, 7.855], [0.977, 0.293, 7.769], [2.572, 4.368, 7.988], [9.232, 3.988, 13.034], [0.065, 10.412, 9.072], [1.214, 9.247, 11.681], [7.499, 9.142, 10.385], [10.41, 6.859, 5.165], [5.503, 8.498, 12.033], [3.802, 6.824, 6.342], [8.184, 2.416, 10.078], [9.294, 2.764, 6.231], [7.687, 4.855, 9.556], [5.089, 1.95, 5.959], [7.084, 8.301, 11.685], [2.772, 4.163, 9.53], [7.906, 3.385, 8.832], [2.002, 5.325, 11.663], [3.947, 0.714, 7.86], [0.206, 0.76, 17.896], [9.305, 6.053, 7.382], [10.445, 1.17, 10.074], [6.349, 5.993, 7.337], [0.499, 8.019, 12.475], [4.774, 1.503, 13.481], [7.565, 9.588, 8.831], [6.233, 4.165, 5.4], [1.025, 0.145, 12.492], [6.339, 5.727, 5.73], [6.504, 0.295, 8.605], [4.984, 0.632, 9.105], [0.896, 0.799, 13.986], [2.498, 0.951, 5.715], [7.126, 8.416, 7.812], [6.422, 2.822, 6.268], [9.533, 4.225, 5.505], [4.285, 5.689, 13.823], [5.752, 6.842, 9.574], [5.48, 8.676, 17.516], [4.506, 9.833, 9.98], [5.906, 7.376, 8.042], [1.414, 4.926, 19.224], [8.435, 9.974, 19.174], [10.146, 4.517, 19.963], [8.424, 6.783, 23.172], [4.916, 5.038, 19.328], [1.42, 8.037, 21.588], [1.288, 3.154, 18.227], [1.423, 0.062, 21.783], [3.173, 9.449, 22.072], [4.922, 8.037, 21.59], [8.121, 4.821, 15.807], [10.176, 5.633, 23.596], [3.173, 2.826, 23.543], [8.423, 5.31, 21.786], [10.173, 8.073, 23.545], [4.921, 2.786, 21.587], [6.669, 2.825, 23.542], [6.672, 8.075, 23.548], [3.174, 0.386, 23.596], [4.872, 6.006, 17.604], [2.811, 7.109, 15.464], [6.729, 9.753, 15.05], [3.173, 4.198, 22.072], [10.173, 9.448, 22.074], [2.137, 5.3, 17.187], [7.698, 5.098, 17.778], [10.174, 2.825, 23.541], [6.672, 0.386, 23.601], [1.423, 2.788, 21.587], [-0.22, 9.41, 19.916], [6.63, 9.45, 19.929], [3.174, 5.635, 23.599], [1.344, 5.315, 14.409], [8.422, 8.037, 21.59], [4.925, 0.062, 21.782], [7.129, 8.481, 16.524], [6.263, 1.431, 16.906], [4.922, 5.312, 21.783], [3.08, 1.05, 17.874], [6.672, 9.448, 22.076], [4.176, 2.908, 12.832], [1.424, 6.782, 23.17], [7.169, 2.901, 18.291], [5.123, 3.34, 18.122], [4.923, 8.32, 19.376], [8.422, 0.061, 21.787], [8.043, 1.376, 19.097], [4.924, 1.533, 23.17], [6.764, 4.231, 19.919], [8.423, 1.533, 23.172], [4.922, 6.783, 23.172], [6.671, 5.636, 23.596], [8.106, 8.746, 12.886], [4.317, 2.008, 16.734], [3.207, 6.935, 19.44], [10.174, 0.386, 23.597], [1.424, 1.535, 23.17], [3.181, 9.477, 19.873], [0.53, 6.694, 18.679], [1.589, 8.261, 19.473], [6.671, 4.199, 22.072], [9.896, 0.604, 14.661], [10.174, 4.198, 22.071], [3.171, 4.249, 19.966], [8.266, 2.975, 16.589], [6.192, 6.701, 19.723], [0.182, 10.02, 16.345], [1.426, 5.313, 21.78], [1.002, 6.862, 16.589], [3.169, 8.076, 23.542], [8.422, 2.787, 21.588], [4.029, 5.44, 16.005], [8.259, 7.974, 18.227], [7.713, 6.955, 15.27], [1.6, 1.435, 19.168], [1.307, 8.727, 17.444], [1.696, -0.016, 15.14], [7.809, 4.668, 13.432], [8.208, 6.202, 19.435], [9.401, 2.576, 12.262], [9.255, 7.313, 13.753], [9.961, 5.621, 16.243], [7.59, 1.055, 15.31], [1.095, 3.634, 15.582], [6.36, 1.958, 13.639], [2.555, 6.604, 13.342], [5.785, 4.236, 13.414], [8.532, 10.052, 16.945], [3.299, 3.527, 15.807], [5.967, 4.572, 15.481], [9.66, 3.744, 14.564], [10.297, 8.197, 15.28], [4.423, 0.332, 12.442], [4.267, 1.153, 14.941], [4.024, 3.448, 10.849]]}, "run_times": ["melt and quench of 2 cells with the learned potential PET-MAD, 64 runs (167 atoms): 2,156 to 4,934 s each on 4 vCPUs (AMD EPYC, Intel Xeon).", "r²SCAN relaxation, 125 runs (167 atoms): 555 to 2,486 s each on 16 vCPUs (AMD EPYC, Intel Xeon).", "HSE06 single point, 4 runs (167 atoms): 668 to 1,699 s each on 16 vCPUs (AMD EPYC, Intel Xeon)."]}